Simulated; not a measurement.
{"formula": "La2Rh4Sn3Ge", "space_group": "P-4m2", "property": "relaxed structure and formation energy", "method": {"name": "r²SCAN", "program": "dft", "known_error": "On alloys and other crystals with few anions or none in our tests, it missed measured formation enthalpies by 0.05 eV per atom and volumes by 1.5% on average. Its competing phases and elements may have used any of our builds. Put on one zero, their energies agreed within 0.13 meV per atom in nine of ten, but about one magnetic run in fifty ended in another state."}, "notes": ["A learned potential took the relaxation's first steps, and DFT finished it. No distortion of lower symmetry was looked for, except any that an order of spins or orbitals brings, so the crystal may be unstable against one.", "The values with spin–orbit coupling rest on a further run, with no atom moved. All the others leave it out.", "The hull is built from a list of measured and predicted phases of these elements, in the same method. Most of those were relaxed by a learned potential and then loosely by DFT, which in a few left the potential's cell as it was.", "In our tests the cohesive energies of 22 transition metals missed by 0.4 eV per atom on average, and a compound carries its elements' errors in proportion.", "The states at the Fermi level are averaged over about 0.1 eV.", "A label such as Rh1 counts that element's sites, in the structure's order.", "The formation energy is relative to double hcp La, fcc Rh, grey Sn and diamond Ge.", "Our list of phases has no other structure of this formula, so none was compared.", "r²SCAN puts grey tin, the reference for Sn, about 0.1 eV per atom too far below white tin, the metal (against the real difference in Mehl et al., arXiv:2010.07168). So a metal's formation energy can be about 0.1 eV too high for each Sn atom, as our fit to measured intermetallics also finds, with a wide scatter. That changes its energy above the hull only where elemental Sn is a competing phase."], "values": {"formation_energy_eV_per_atom": -0.812, "energy_above_hull_meV_per_atom": 42, "cohesive_energy_eV_per_atom": 5.14, "band_gap_eV": 0.0, "states_at_fermi_level_per_eV_per_atom": 0.6, "unenhanced_sommerfeld_coefficient_mJ_per_K2_per_mol_of_atoms": 1.41, "density_g_per_cm3": 8.79, "volume_Å3_per_atom": 21.13, "magnetic_order": "none", "formation_energy_with_spin_orbit_eV_per_atom": -0.811, "band_gap_with_spin_orbit_eV": 0.0, "states_at_fermi_level_with_spin_orbit_per_eV_per_atom": 0.6, "dimensions_of_bonding": 3, "is_polar": false, "nearest_neighbours_Å": {"Rh–Ge": 2.58, "Rh–Sn": 2.58, "La–Sn": 3.39}, "neighbours": {"La": "6 Sn (2 at 3.39 and 4 at 3.44 Å), 2 Ge at 3.39 Å and 8 Rh (4 at 3.41 and 4 at 3.52 Å) [1 more Sn at 4.10 Å]", "Rh1 and Rh2": "4 Sn at 2.63 Å, 4 Rh at 3.16 Å and 4 La at 3.52 Å", "Rh3": "3 Sn (2 at 2.58 and 1 at 2.61 Å), 2 Ge at 2.58 Å and 4 La at 3.41 Å", "Sn1": "4 Rh at 2.58 Å, 4 Ge at 3.16 Å and 4 La at 3.39 Å", "Sn2": "5 Rh (1 at 2.61 and 4 at 2.63 Å) and 4 La at 3.44 Å [1 more La at 4.10 Å]", "Ge": "4 Rh at 2.58 Å, 4 Sn at 3.16 Å and 4 La at 3.39 Å"}, "lowest_mixture_of_other_formulas": [{"formula": "LaRh2Sn2", "space_group": "P4/nmm", "share_of_atoms": 0.5, "formation_energy_eV_per_atom": -0.813, "structure_is_from": "OQMD"}, {"formula": "LaRh2SnGe", "space_group": "P4/nmm", "share_of_atoms": 0.5, "formation_energy_eV_per_atom": -0.895, "structure_is_by_analogy": true}], "energy_above_that_mixture_meV_per_atom": 42}, "structure": {"cell": {"a": 4.475, "c": 10.549}, "sites": [["La", "2g", 0, 0.5, 0.2582], ["Rh", "1a", 0, 0, 0], ["Rh", "1b", 0.5, 0.5, 0], ["Rh", "2g", 0, 0.5, 0.6223], ["Sn", "1c", 0.5, 0.5, 0.5], ["Sn", "2g", 0, 0.5, 0.8693], ["Ge", "1d", 0, 0, 0.5]], "relaxed_in": "r²SCAN", "before_relaxation": {"source": "a calculated one from the Alexandria database", "space_group": "P-4m2", "cell": {"a": 4.497, "c": 10.619}, "sites": [["La", "2g", 0, 0.5, 0.2582], ["Rh", "1a", 0, 0, 0], ["Rh", "1b", 0.5, 0.5, 0], ["Rh", "2g", 0, 0.5, 0.6223], ["Sn", "1c", 0.5, 0.5, 0.5], ["Sn", "2g", 0, 0.5, 0.8683], ["Ge", "1d", 0, 0, 0.5]]}}, "notes_on_the_results": {"notes": ["No lower state came from starting with parallel or opposed spins."]}, "run_times": {"relaxation_and_ground_state": ["The learned potential PET-MAD, first guess at the structure, which DFT may not use (10 atoms): 11 s on 4 vCPUs (AMD EPYC).", "r²SCAN single point, 11 runs: from 13 s (10 atoms, 144 k-points, light settings) to 32 s (10 atoms, 432 k-points) on 4 vCPUs (AMD EPYC), summing to 4.2 min.", "r²SCAN single point (20 atoms, 72 k-points, spin-polarised, light settings): 20 s on 16 vCPUs (AMD EPYC).", "r²SCAN relaxation (10 atoms, 192 k-points, 6 steps): 9 s on 16 vCPUs (AMD EPYC).", "r²SCAN single point with band energies (10 atoms, 200 k-points, bands at 121 k-points): 13 s on 16 vCPUs (AMD EPYC).", "r²SCAN single point with density of states (10 atoms, 147 k-points, 1,176-point k-mesh for the density of states): 14 s on 16 vCPUs (AMD EPYC).", "r²SCAN+SOC single point with density of states (10 atoms, 147 k-points, 1,176-point k-mesh for the density of states): 44 s on 16 vCPUs (AMD EPYC).", "Together these used 44 vCPU-minutes."]}}